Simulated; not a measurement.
{"formula": "Mg2Ge", "space_group": "Fm-3m", "property": "point defect", "of": {"defect": "Sc on Mg's site"}, "method": {"name": "r²SCAN supercell at one k-point, searched from several starting structures in PBEsol, corrected for its size, and set against HSE06's band edges", "program": "VASP 6.6.1, with our DFT code for the band edges and the permittivity, and pydefect 0.10.1 for the correction", "known_error": "Twenty donors' levels were 0.15 eV from measured ones on average, but the seven deeper than 0.1 eV were 0.4 off and the worst 1.4; formation energies were 0.5 eV off for Schottky and Frenkel pairs, nearly all in halides, and a like calculation of neutral oxygen vacancies was 0.8 eV off."}, "notes": ["Charges from +1 to −1 were calculated, in a supercell of 48 atoms whose images lie 11.0 Å apart. There, at one mean-value k-point, away from Γ, VASP relaxed nine defect structures with PBEsol, and then, with r²SCAN, the best at each charge that the defect held. A relaxation stops, often at its first step in the second functional, once it is predicted to gain under 4 meV more in the first or 8 meV in the second, and that gain is counted. One that runs out of steps may have up to 50 meV left. The size correction (after Kumagai and Oba) uses a static permittivity of 19.6.", "Aligned by the mean electrostatic potential, HSE06's valence-band top lies 0.14 eV below r²SCAN's, and its conduction-band bottom 0.05 eV below r²SCAN's, whose gap is 0.42 eV with the supercell's settings. Unless it is said below, a deep level stays put while those edges move, so its depth changes by that edge's shift.", "Only the nearest neighbours are listed, so longer bonds may be left out."], "caution": "Some of these results are doubtful; see the notes after them.", "structure": {"cell": {"a": 6.367}, "sites": [["Mg", "8c", 0.25, 0.25, 0.25], ["Ge", "4a", 0, 0, 0]], "relaxed_in": "r²SCAN", "starting_structure": "a measured one from the Crystallography Open Database"}, "values": {"host_band_gap_eV": 0.51, "stable_charges": [1, 0], "transition_levels": [{"charges": "+1/0", "above_valence_band_eV": 0.5, "below_conduction_band_eV": 0.01, "kind": "shallow donor"}], "formation_energy_with_fermi_level_at_valence_band_top_eV": {"+1": 0.03, "0": 0.53}, "formation_energy_with_fermi_level_in_mid_gap_eV": 0.28, "growth_for_these_energies": {"favours_the_defect": "most", "chemical_potentials_from_elements_at_0_K_eV": {"Sc": -0.87, "Mg": 0.0}, "in_equilibrium_with": ["elemental Mg", "solid Sc₂MgGe₂ (structure by analogy)"]}}, "ground_state": {"method": "r²SCAN", "program": "our DFT code", "energy_above_hull_meV_per_atom": 0, "magnetic_order": "none"}, "notes_on_the_results": {"notes": ["The level (+1/0) is shallow: no deeper state of its electron was found by a search that began in PBEsol, and a hydrogen-like model with a calculated band mass of 0.26 free-electron masses binds it by under 0.01 eV.", "At a charge of +1, it has 4 Ge at 2.71 Å and 6 Mg at 3.23 Å, where Mg had 4 Ge at 2.76 Å and 6 Mg at 3.18 Å.", "Where Sc has a partly filled d or f shell, its levels are less sure, since r²SCAN misplaces such a shell. At a charge of −1 the extra electrons spread widely from each of the search's usual starting structures that settled in PBEsol, whose conduction band lies too low. So four distorted starting structures were relaxed again at a k-point where that band lies 0.61 eV higher. None gave a settled structure with those electrons localised in the gap. A DX centre isn't ruled out.", "With the Fermi level at the valence-band top, the formation energy is 1.45 eV at a charge of −1. By these runs that charge is never stable, and in a larger cell the defect may not keep it.", "The remaining notes are on the crystal's structure and ground state.", "In r²SCAN, a gap as narrow as this crystal's is often half the real one, or less."]}, "run_times": {"this_property": ["Our DFT code, r²SCAN single point (3 atoms, 5×5×5 k-mesh): 3 s on 4 vCPUs (Intel Xeon).", "Our DFT code, HSE06 single point with band energies (3 atoms, 6×6×6 k-mesh, bands at 1 k-point): 9 s on 16 vCPUs (Intel Xeon).", "Our DFT code, r²SCAN single point with band energies (3 atoms, 7×7×7 k-mesh, bands at 4 k-points): 4 s on 4 vCPUs (Intel Xeon).", "Our DFT code, r²SCAN DFPT Γ-point phonons, permittivity and Born charges with their ground state (3 atoms, 6×6×6 k-mesh, 9×9×9 k-mesh for the density and further k-points of its own for the field's response): 27 s on 4 vCPUs (Intel Xeon).", "pydefect, finite-size charge corrections, 9 runs: 2 s each on 4 vCPUs (AMD EPYC), summing to 18 s.", "Its runs, timed or not, include those on the perfect crystal, and any on an element, but not those behind its hull of competing phases."]}}